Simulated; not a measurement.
{"formula": "HfFeAl", "space_group": "Amm2", "property": "relaxed structure and formation energy", "method": {"name": "r²SCAN", "program": "dft", "known_error": "On magnetic metals in our tests, it missed measured formation enthalpies by 0.08 eV per atom and volumes by 2% on average. Its competing phases and elements may have used any of our builds. Put on one zero, their energies agreed within 0.13 meV per atom in nine of ten, but about one magnetic run in fifty ended in another state."}, "notes": ["A learned potential took the relaxation's first steps, and DFT finished it. No distortion of lower symmetry was looked for, except any that an order of spins or orbitals brings, so the crystal may be unstable against one.", "The values with spin–orbit coupling rest on a further run, with no atom moved and the spins started along c. All the others leave it out.", "The hull is built from a list of measured and predicted phases of these elements, in the same method. Most of those were relaxed by a learned potential and then loosely by DFT, which in a few left the potential's cell as it was.", "In our tests the cohesive energies of 22 transition metals missed by 0.4 eV per atom on average, and a compound carries its elements' errors in proportion.", "The states at the Fermi level are averaged over about 0.1 eV.", "A label such as Hf1 counts that element's sites, in the structure's order.", "The formation energy is relative to hcp Hf, ferromagnetic bcc Fe and fcc Al.", "The relaxed crystal is itself among the listed phases, one from the Materials Project.", "r²SCAN puts the magnetic metals Cr, Fe and Co too low in energy beside many of their compounds, so one that has been made can seem unstable, most of all where that element is among its competing phases. In our tests, the formation energies of CoSb, Co₂P, Zr₂Co, HfCo₂, FeGe, FeSi and Cr₃Si lay about 0.1 to 0.2 eV per atom above measured ones, but those of Pt's alloys with Cr or Fe (CrPt₃, FePt, FePt₃ and Fe₃Pt) lay about as far below.", "r²SCAN can give a metal moments that are too large, or that the real one lacks, and can choose the wrong order."], "caution": "Some of these results are doubtful; see the notes after them.", "structure": {"cell": {"a": 8.354, "b": 5.115, "c": 8.792}, "sites": [["Hf", "4c", 0.1792, 0, 0], ["Hf", "4c", 0.3051, 0, 0.3346], ["Fe", "2a", 0, 0, 0.4987], ["Fe", "2b", 0.5, 0, 0.8356], ["Fe", "4d", 0, 0.2392, 0.2571], ["Al", "4c", 0.2406, 0, 0.6745], ["Al", "4e", 0.5, 0.2447, 0.08]], "relaxed_in": "r²SCAN", "before_relaxation": {"source": "a calculated one from the Materials Project", "space_group": "Amm2", "cell": {"a": 8.34, "b": 5.105, "c": 8.772}, "sites": [["Hf", "4c", 0.1791, 0, 0], ["Hf", "4c", 0.3041, 0, 0.3336], ["Fe", "2a", 0, 0, 0.4988], ["Fe", "2b", 0.5, 0, 0.8352], ["Fe", "4d", 0, 0.2394, 0.2579], ["Al", "4c", 0.24, 0, 0.6747], ["Al", "4e", 0.5, 0.2441, 0.0805]]}}, "values": {"formation_energy_eV_per_atom": -0.392, "energy_above_hull_meV_per_atom": 9, "cohesive_energy_eV_per_atom": 5.26, "band_gap_eV": 0.0, "states_at_fermi_level_per_eV_per_atom": 0.56, "unenhanced_sommerfeld_coefficient_mJ_per_K2_per_mol_of_atoms": 1.33, "density_g_per_cm3": 9.24, "volume_Å3_per_atom": 15.66, "magnetic_order": "antiferromagnetic", "kind_of_order_is_decided_in_this_method": false, "net_moment_μB_per_formula_unit": 0.0, "formation_energy_with_spin_orbit_eV_per_atom": -0.395, "band_gap_with_spin_orbit_eV": 0.0, "states_at_fermi_level_with_spin_orbit_per_eV_per_atom": 0.57, "dimensions_of_bonding": 3, "is_polar": true, "nearest_neighbours_Å": {"Fe–Fe": 2.45, "Fe–Al": 2.49, "Hf–Al": 2.91, "Hf–Fe": 2.91}, "neighbours": {"Hf1": "5 Al (1 at 2.91, 2 at 3.03 and 2 at 3.04 Å), 7 Fe at 2.93 to 3.05 Å and 4 Hf (1 at 2.99 and 3 at 3.12 Å)", "Hf2": "5 Fe (2 at 2.91, 1 at 2.93 and 2 at 3.03 Å), 7 Al (2 at 2.97, 2 at 3.00 and 3 at 3.04 Å) and 4 Hf (3 at 3.12 and 1 at 3.26 Å)", "Fe1 and Fe3": "4 Fe at 2.45 to 2.67 Å, 2 Al at 2.52 to 2.54 Å and 6 Hf at 2.91 to 2.97 Å [icosahedron]", "Fe2": "6 Al (2 at 2.49, 2 at 2.59 and 2 at 2.60 Å) and 6 Hf (4 at 3.03 and 2 at 3.05 Å) [icosahedron]", "Al1": "4 Fe (2 at 2.52, 1 at 2.54 and 1 at 2.59 Å), 2 Al at 2.66 Å and 6 Hf at 2.91 to 3.04 Å [icosahedron]", "Al2": "2 Fe at 2.49 and 2.60 Å, 4 Al (1 at 2.50, 1 at 2.61 and 2 at 2.66 Å) and 6 Hf (2 at 3.00 and 4 at 3.04 Å) [icosahedron]"}, "lowest_mixture_of_other_formulas": [{"formula": "Hf2FeAl3", "space_group": "P6_3/mmc", "share_of_atoms": 0.5, "formation_energy_eV_per_atom": -0.466, "structure_is_from": "Alexandria"}, {"formula": "Hf2Fe3Al", "space_group": "P6_3/mmc", "share_of_atoms": 0.5, "formation_energy_eV_per_atom": -0.335, "structure_is_by_analogy": true}], "energy_above_that_mixture_meV_per_atom": 9}, "notes_on_the_results": {"notes": ["Learned potentials relaxed some other structures of this formula and put them higher, and DFT didn't calculate them, so one may still be lower. Of those with another symmetry than this one, the nearest is in space group P-62m, and is estimated to lie about 130 meV per atom higher.", "The magnetic order is undecided, since the lowest states are too close to rank with confidence.", "In its magnetic order, a distortion shifts atoms by up to 0.01 Å, which is averaged out in the structure that is given."]}, "run_times": {"relaxation_and_ground_state": ["The learned potential PET-OMat, first guess at the structure, which DFT may not use (12 atoms): 8 s on 4 vCPUs (Intel Xeon).", "r²SCAN single point, 2 runs (12 atoms, spin-polarised): 61 s (48 k-points) and 80 s (256 k-points, light settings) on 4 vCPUs.", "r²SCAN single point (12 atoms, 216 k-points, spin-polarised, light settings): 48 s on 16 vCPUs (Intel Xeon).", "r²SCAN relaxation, 3 runs (12 atoms, spin-polarised): from 1.9 min (240 k-points, 6 steps) to 2.9 min (216 k-points, 6 steps) on 4 vCPUs, summing to 7.4 min.", "r²SCAN relaxation (24 atoms, 120 k-points, spin-polarised, 4 steps): 90 s on 16 vCPUs (AMD EPYC).", "r²SCAN single point, 18 runs: from 28 s (12 atoms, 256 k-points, light settings) to 4.6 min (12 atoms, 256 k-points, spin-polarised, light settings) on 4 vCPUs, summing to 36 min.", "r²SCAN single point, 10 runs (spin-polarised): from 12 s (12 atoms, 256 k-points, light settings) to 63 s (24 atoms, 128 k-points, light settings) on 16 vCPUs, summing to 6.3 min.", "r²SCAN single point with band energies (24 atoms, 256 k-points, bands at 173 k-points, spin-polarised): 3.8 min on 16 vCPUs (Intel Xeon).", "r²SCAN single point with density of states (24 atoms, 60 k-points, 480-point k-mesh for the density of states, spin-polarised): 6 s on one H100 GPU.", "r²SCAN+SOC single point with density of states (24 atoms, 60 k-points, 480-point k-mesh for the density of states): 25 min on 16 vCPUs (AMD EPYC).", "Together these used 13 vCPU-hours and 6 s of an H100."]}}